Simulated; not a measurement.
{"material": "amorphous Al₇₆Ba₁₂Sr₁₂ oxynitride with 31% N", "family": "amorphous high-κ oxides", "design": {"base": "Al", "second": "Sr", "second_percent": 12, "third": "Ba", "third_percent": 12, "fourth": null, "fourth_percent": 0, "nitrogen": 31}, "nominal_atomic_percent": {"Al": 34.63, "Ba": 5.47, "N": 16.88, "O": 37.56, "Sr": 5.47}, "method": "The learned potential PET-MAD-S 1.6 cooled 6 melts of about 101 atoms (starting temperature 3400 to 4000 K) at 75 to 89 K/ps, with its pressure corrected to DFT's, to 45% of their starting temperature, and then to 300 K in a few ps. r²SCAN+rVV10 then relaxed each glass's atoms and volume at 0 K. Springs kept the hot anions from pairing. So fast a quench leaves more disorder than a real glass has, and the composition may really crystallise or unmix. VASP then calculated the cells in r²SCAN+rVV10 at one k-point, without spin. A cell counts as relaxed if no force is over 0.15 eV/Å. A learned potential proposes how the ions follow a strain or a field, and directions in which it slides are pinned. That can leave one cell's modulus a fifth too high. The moduli are Voigt's averages, an upper bound. Neighbours are counted within 1.32 times the cation's usual distance to its three nearest anions, and their means are over the cations. The mean bond length averages each kind of bond's median. The formation energy is from the elements' crystals and molecules, whose runs had their own cutoff and k-meshes, with no correction. The electrons' responses are plain r²SCAN's. The spectrum is of independent electrons on a finer mesh, with the empty bands raised by HSE06's shift. Tauc's line is fitted where α is 30,000 to 200,000 per cm, and no gap is given where it ends well below the cells' lowest transitions. The index is at 633 nm, from ε∞ in a finite field, with that spectrum's dispersion.", "check_against_measurements": {"summary": "Against measurements on dense films and bulk glasses of oxides and oxynitrides, this method's mean error, and its root-mean-square error in a change, were: density 1% low and 5% (45 cases); Young's modulus 18% low and 21% (29 cases); index 1% high and 3% (34 cases); dielectric constant κ 3% low and 37% (76 cases); Tauc gap 13% low and 23% (31 cases, and 1 with no value). Over amorphous materials of all sorts, they were 1% high and 2% for 50 bond lengths, and 1% high and 13% for 53 coordination numbers. No formation energy or thermal conductivity was compared.", "properties": {"density": {"bar": "met", "least_change_taken_as_resolved": "12%"}, "Young's modulus": {"bar": "missed, with an error in a change of 21% (23% among films), against a bar of 11% and 64% for predicting no change", "least_change_taken_as_resolved": "26%"}, "refractive index": {"bar": "missed, with an error in a change of 4.1% among films, against a bar of 3.5% and 19% for predicting no change", "least_change_taken_as_resolved": "7%"}, "dielectric constant κ": {"bar": "missed, with an error in a change of 37% (45% among films), against a bar of 15% and 90% for predicting no change", "least_change_taken_as_resolved": "57%"}, "Tauc gap": {"bar": "missed, with an error in a change of 23%, against a bar of 9% and 39% for predicting no change", "least_change_taken_as_resolved": "26%"}, "mean bond length": {"bar": "missed, with an error in a change of 2.7% among films, against a bar of 2% and 22% for predicting no change", "least_change_taken_as_resolved": "4%"}, "mean coordination number": {"bar": "missed, with an error in a change of 13% (15% among films), against a bar of 10% and 69% for predicting no change", "least_change_taken_as_resolved": "17%"}}}, "density_g_per_cm3": {"mean": 3.689, "standard_error": 0.033, "cells": 6}, "youngs_modulus_gpa": {"mean": 118.628, "standard_error": 3.515, "cells": 6}, "refractive_index": {"mean": 1.833, "standard_error": 0.01, "cells": 4}, "static_dielectric_constant": {"mean": 10.044, "standard_error": 0.454, "cells": 4}, "tauc_gap_ev": {"mean": 4.115, "standard_error": 0.117, "cells": 4}, "mean_coordination": {"mean": 4.736, "standard_error": 0.035, "cells": 6}, "mean_bond_length_angstrom": {"mean": 2.135, "standard_error": 0.008, "cells": 6}, "formation_energy_ev_per_atom": {"mean": -2.595, "standard_error": 0.008, "cells": 6}, "reuss_lower_bound_on_youngs_modulus_gpa": 114.726, "neighbours": {"Al": {"N": {"number": 1.614, "median_distance_angstrom": 1.864}, "O": {"number": 2.462, "median_distance_angstrom": 1.793}}, "Ba": {"N": {"number": 1.727, "median_distance_angstrom": 3.038}, "O": {"number": 5.606, "median_distance_angstrom": 2.801}}, "N": {"Al": {"number": 3.324, "median_distance_angstrom": 1.864}, "Ba": {"number": 0.559, "median_distance_angstrom": 3.038}, "Sr": {"number": 0.412, "median_distance_angstrom": 2.721}}, "O": {"Al": {"number": 2.268, "median_distance_angstrom": 1.793}, "Ba": {"number": 0.811, "median_distance_angstrom": 2.801}, "Sr": {"number": 0.732, "median_distance_angstrom": 2.545}}, "Sr": {"N": {"number": 1.273, "median_distance_angstrom": 2.721}, "O": {"number": 5.061, "median_distance_angstrom": 2.545}}}, "spectrum": {"note": "Near and below the gap it includes the defect states that so fast a quench leaves.", "photon_energy_ev": [3.1, 3.6, 4.1, 4.6, 5.1, 5.6, 6.1, 6.6, 7.1], "epsilon_2": [0.001, 0.017, 0.074, 0.155, 0.336, 0.615, 1.008, 1.408, 1.862]}, "notes_on_the_results": {"remarks": ["HSE06's highest filled and lowest empty levels at Γ, which may be a defect's, lie 3.71, 3.19, 3.64, 3.36 eV apart in the cells. It puts the six levels on each side of the gap 0.89 eV further apart, on average, than r²SCAN does.", "Tauc's line is fitted to the cells' mean r²SCAN spectrum of independent electrons, raised by that much, where α is 30,000 to 200,000 cm⁻¹. α first reaches 10,000 cm⁻¹ at 4.45 eV and 100,000 cm⁻¹ at 5.75 eV.", "The cells' own indices are 1.843, 1.821, 1.812, 1.857, and those cells' mean density is 3.679 g/cm³."]}, "run_times": ["melt and quench on the learned potential PET-MAD-S 1.6 (with VASP's single points, to correct its pressure), 6 runs (101 atoms): 5,353 to 6,092 s each on 4 vCPUs (AMD EPYC).", "r²SCAN+rVV10 relaxation in VASP, 6 runs (101 atoms): 281 to 743 s each on 16 vCPUs (AMD EPYC, Intel Xeon).", "r²SCAN response to a field in VASP, 4 runs (101 atoms): 1,222 to 1,414 s each on 16 vCPUs (AMD EPYC, Intel Xeon).", "r²SCAN+rVV10 force constants in VASP, 4 runs (101 atoms): 547 to 666 s each on 16 vCPUs (AMD EPYC).", "r²SCAN+rVV10 elastic constants in VASP, 6 runs (101 atoms): 837 to 1,368 s each on 16 vCPUs (AMD EPYC, Intel Xeon).", "HSE06 levels in VASP, 4 runs (101 atoms): 137 to 251 s each on 16 vCPUs (AMD EPYC, Intel Xeon).", "r²SCAN optical spectrum in VASP, 4 runs (101 atoms): 620 to 993 s each on 16 vCPUs (AMD EPYC)."]}